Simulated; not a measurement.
{"formula": "Cr2Rh3Zn", "space_group": "Pmmm", "property": "orbital make-up of the electronic states", "method": {"name": "r²SCAN, with Löwdin's projections of the states", "program": "our DFT code", "known_error": "In our tests on 61 crystals, our DFT code and VASP agreed within 0.05 eV on a centre and 1 point on a share nine times in ten, but another choice of orbitals often changes a share by 10 to 60% of itself, and typically moves a centre by 0.1 eV, or by 0.3 for an early metal's d and 0.7 for a metal's p."}, "notes": ["Our DFT code projects the states on free atoms' orbitals, made orthogonal by Löwdin's method, and our own script averages over energy, so counts and shares are approximate.", "A shell's centre is the mean energy of the middle 80% of its filled states, over all its element's atoms, and its marks are the means around their 10% and 90% points. Its count includes its share of the bonds, so a formally empty shell has one too.", "In our tests against measurement (in arXiv:1505.05245 and arXiv:2007.11150), r²SCAN put the d states of Zn and Cd 1.6 to 3.2 eV too high.", "Energies are from the Fermi level, and states are counted down to −12 eV, or −17 for Cr 3d and Zn 3d. A shell may have gaps between its marks, so its centre is a mean and needn't be a level. Weight in a distant band can pull a mark far out, and the centre too.", "Densities of states are of both spins, and are converged to about 5%, except beside narrow peaks and in dips. Those at the Fermi level are averaged over about 0.1 eV, so beside a steep edge they take in its tail.", "The rest of the states lies in shells that aren't named, such as most elements' outer s, or in no orbital, as between the atoms. Most metals' empty p shells aren't projected on, so their neighbours' counts and shares take in part of that weight.", "The remaining notes are on the crystal's structure and ground state.", "r²SCAN puts the magnetic metals Cr, Fe and Co too low in energy beside many of their compounds, so one that has been made can seem unstable, most of all where that element is among its competing phases.", "r²SCAN can give a metal moments that are too large, or that the real one lacks, and can choose the wrong order.", "r²SCAN's large moments on Cr made several metals' volumes over 5% too large in our tests."], "structure": {"cell": {"a": 2.786, "b": 3.487, "c": 8.348}, "sites": [["Cr", "2q", 0, 0, 0.1675], ["Rh", "1f", 0.5, 0.5, 0], ["Rh", "2t", 0.5, 0.5, 0.3317], ["Zn", "1c", 0, 0, 0.5]], "relaxed_in": "r²SCAN", "starting_structure": "a calculated one from the Alexandria database"}, "values": {"filled_shells": {"Cr 3d": {"electrons_per_atom": 4.9, "centre_eV": -2.03, "lower_mark_eV": -4.4, "upper_mark_eV": -0.4}, "Rh 4d": {"electrons_per_atom": 8.4, "centre_eV": -2.7, "lower_mark_eV": -4.7, "upper_mark_eV": -0.8}, "Zn 3d": {"electrons_per_atom": 10.0, "centre_eV": -7.21, "lower_mark_eV": -7.5, "upper_mark_eV": -6.4}}, "states_at_the_fermi_level_per_eV_per_atom": 0.83, "mean_states_per_eV_per_atom_in_ranges_from_the_fermi_level": {"−1.5 to 0 eV": 1.29, "−0.3 to 0 eV": 0.82, "0 to 0.3 eV": 0.73, "0 to 1.5 eV": 0.6}, "shares_at_the_fermi_level_percent": {"Rh 4d": 43, "Cr 3d": 41, "the rest": 16}, "states_at_the_fermi_level_per_eV_per_atom_of_its_element": {"Cr 3d": 1.02, "Rh 4d": 0.72, "Zn 3d": 0.02}}, "ground_state": {"method": "r²SCAN", "program": "our DFT code", "energy_above_hull_meV_per_atom": 37, "magnetic_order": "antiferromagnetic"}, "notes_on_the_results": {"notes": ["Within 1.5 eV of the Fermi level the density of states, per eV and atom and averaged over about 0.1 eV, is highest (1.63) at −1.35 eV. Within 1.5 eV of the Fermi level it is lowest (0.26) at the upper end of that range.", "The remaining notes are on the crystal's structure and ground state.", "The crystal's relaxation began in space group P4/mmm with 6 atoms in the primitive cell, and didn't keep that symmetry."]}, "run_times": {"this_property": ["Our DFT code, r²SCAN single point with density of states (12 atoms, 350 k-points, 1,824-point k-mesh for the density of states, spin-polarised): 86 s on 16 vCPUs (AMD EPYC)."]}}